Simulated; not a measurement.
{"material": "amorphous Al₂O₃ on Si₃Ge", "family": "amorphous insulators on silicon, germanium and other cubic channels", "design": {"channel": "Si3Ge", "host": "Al", "guest": null, "share": 0.2, "nitrogen": 0}, "what": "one periodic stack of amorphous Al₂O₃ and Si₃Ge(001), with two interfaces", "formula": "Al56Ge24O100Si64", "method": "A stack is periodic, with two abrupt interfaces on Si₃Ge(001), and has no native oxide, interlayer, hydrogen or fixed charge. The insulator has just enough extra anions to take the electrons of the faces' cut bonds. The channel is an unstrained, ordered cell of eight atoms, and not a random alloy. The insulator was melted and quenched between the faces by the learned potential PET-MAD, with every mass set to 25 u, under restraints that keep the channel whole, its back bonds free of anions, the anions apart and the film unpolarised. Then r²SCAN relaxed it for up to about eight steps at one k-point, with the channel's inner planes held, and lined up the two sides by the potentials at their atoms. The insulator's edges are medians over 6 cells of the glass alone, which PET-MAD quenched and r²SCAN relaxed. They are from PBE0 with 1/ε∞ of exact exchange, in one snapshot of PET-MAD's zero-point and 300 K vibrations. The channel's edges are HSE06's at r²SCAN's lattice, with the valence edge raised as spin–orbit coupling raises r²SCAN's. The code is our DFT code, but for the channel's lattice and spin–orbit shift and the glass's ε∞, which are VASP's.", "check_against_measurements": {"summary": "This method failed its check, against internal photoemission from one group on 12 channels and photoemission from seven groups on silicon. Between channels, a change in the insulator's conduction edge over the channel's valence edge was 0.68 eV off (root mean square), where 0.5 was allowed and predicting no change gives 0.70. A change of insulator was 0.69 eV off for electrons, against 0.64, and 0.87 for holes, against 0.92. Without silica, both were about twice as far off as predicting no change. Against internal photoemission, the conduction edges of insulators other than silica lay 0.5 eV too low on silicon, on average, and 0.5 eV too high on germanium. Barriers for holes were 0.7 eV too high on average, and Al₂O₃'s and HfO₂'s on silicon 0.9 to 2.3 eV too high. Nine of the alloy channels weren't compared, SiGe among them. The channel's gap, which the barrier for electrons subtracts, is unchecked, as are the density, the permittivity and the bonds.", "properties": {}}, "caveats": ["The potential feels no long-range field, and it sets where the ions near the interface end up, and so the interface's dipole. Melting eight pairs again in r²SCAN moved their mean barriers by up to 0.7 eV, and the standard errors leave that out.", "A stack has a gap if r²SCAN gives it over 0.3 eV at its one k-point. The others are averaged in, and the mean is unsound if they are the majority.", "By our own rule, a cell is partly crystallised if its cations' strongest Bragg peak is over half a perfect crystal's. Glassy ones have 0.15 to 0.4 of it, and some lie between.", "The hybrid's gaps of these glasses can miss those of real films by about 2 eV either way. Silica's is 9.9 eV against a measured 8.9 (Afanas'ev and Stesmans, 2000)."], "against_photoemission": "This very pair wasn't compared. In the check's Al₂O₃ on Si, the insulator's conduction edge over the channel's valence edge is 1.37 eV below the median of 4 series of measurements (whose values span 0.6 eV), and the barrier for holes is 1.87 eV above the median of 6 series of measurements (whose values span 1.0 eV). This design may miss by another amount.", "this_stack": {"electron_barrier_ev": null, "hole_barrier_ev": null, "r2scan_gap_at_one_k_point_ev": 1.232}, "mean_of_all_stacks": {"electron_barrier_ev": null, "hole_barrier_ev": null, "percent_with_a_gap": 90.0}, "partly_crystallised": false, "strongest_bragg_peak_of_the_cations": 0.198, "mean_atom_of_the_channel_faces": {"bonds_to_insulator_anions": 2.0, "bonds_to_insulator_cations": 0.0, "bonds_along_the_face": 0.0, "share_with_under_four_bonds": 0.0}, "largest_force_left_ev_angstrom": 0.025, "quench_ps": 13.8, "structure_from_learned_potential": {"lattice_angstrom": [[10.99, 0.0, 0.0], [0.0, 10.99, 0.0], [0.0, 0.0, 30.829]], "sites_fractional": [["Si", 0.0184, 0.0189, 0.4383], ["Si", 0.2251, 0.2268, 0.4472], ["Si", 0.973, 0.4832, 0.4494], ["Si", 0.281, 0.7685, 0.4408], ["Si", 0.4778, 0.9824, 0.4486], ["Si", 0.7889, 0.2551, 0.4488], ["Si", 0.5355, 0.5189, 0.4442], ["Si", 0.7416, 0.7215, 0.4495], ["Ge", 0.124, 0.3793, 0.4054], ["Si", 0.3772, 0.1279, 0.404], ["Ge", 0.1277, 0.8675, 0.3998], ["Si", 0.3911, 0.6257, 0.4005], ["Ge", 0.635, 0.3639, 0.4046], ["Si", 0.8814, 0.1286, 0.3972], ["Ge", 0.6287, 0.8723, 0.4073], ["Si", 0.8757, 0.6215, 0.4018], ["Si", 0.0049, 0.2567, 0.3557], ["Ge", 0.2527, 0.0036, 0.3564], ["Si", 0.9977, 0.7462, 0.3567], ["Ge", 0.2536, 0.5023, 0.3584], ["Si", 0.5008, 0.2491, 0.3584], ["Ge", 0.7482, 0.9987, 0.3578], ["Si", 0.5067, 0.7544, 0.3566], ["Ge", 0.7515, 0.4972, 0.3565], ["Si", 0.1236, 0.1264, 0.3119], ["Si", 0.3764, 0.3736, 0.3119], ["Si", 0.1236, 0.6264, 0.3119], ["Si", 0.3764, 0.8736, 0.3119], ["Si", 0.6236, 0.1264, 0.3119], ["Si", 0.8764, 0.3736, 0.3119], ["Si", 0.6236, 0.6264, 0.3119], ["Si", 0.8764, 0.8736, 0.3119], ["Si", 0.9986, 0.0014, 0.2683], ["Si", 0.2514, 0.2486, 0.2683], ["Si", 0.9986, 0.5014, 0.2683], ["Si", 0.2514, 0.7486, 0.2683], ["Si", 0.4986, 0.0014, 0.2683], ["Si", 0.7514, 0.2486, 0.2683], ["Si", 0.4986, 0.5014, 0.2683], ["Si", 0.7514, 0.7486, 0.2683], ["Ge", 0.1236, 0.3736, 0.2238], ["Si", 0.3764, 0.1264, 0.2238], ["Ge", 0.1236, 0.8736, 0.2238], ["Si", 0.3764, 0.6264, 0.2238], ["Ge", 0.6236, 0.3736, 0.2238], ["Si", 0.8764, 0.1264, 0.2238], ["Ge", 0.6236, 0.8736, 0.2238], ["Si", 0.8764, 0.6264, 0.2238], ["Si", 0.9986, 0.2486, 0.1782], ["Ge", 0.2514, 0.0014, 0.1782], ["Si", 0.9986, 0.7486, 0.1782], ["Ge", 0.2514, 0.5014, 0.1782], ["Si", 0.4986, 0.2486, 0.1782], ["Ge", 0.7514, 0.0014, 0.1782], ["Si", 0.4986, 0.7486, 0.1782], ["Ge", 0.7514, 0.5014, 0.1782], ["Si", 0.1236, 0.1264, 0.1337], ["Si", 0.3764, 0.3736, 0.1337], ["Si", 0.1236, 0.6264, 0.1337], ["Si", 0.3764, 0.8736, 0.1337], ["Si", 0.6236, 0.1264, 0.1337], ["Si", 0.8764, 0.3736, 0.1337], ["Si", 0.6236, 0.6264, 0.1337], ["Si", 0.8764, 0.8736, 0.1337], ["Si", 0.9952, 0.0021, 0.0897], ["Si", 0.2526, 0.2519, 0.088], ["Si", 0.9961, 0.5035, 0.0869], ["Si", 0.2489, 0.7523, 0.0907], ["Si", 0.4997, 0.0023, 0.0883], ["Si", 0.749, 0.2549, 0.0889], ["Si", 0.5004, 0.4983, 0.0894], ["Si", 0.7569, 0.7477, 0.0887], ["Ge", 0.1235, 0.3768, 0.0423], ["Si", 0.3851, 0.1355, 0.0421], ["Ge", 0.1139, 0.8678, 0.0456], ["Si", 0.3816, 0.634, 0.0486], ["Ge", 0.6221, 0.3746, 0.0406], ["Si", 0.8802, 0.1374, 0.0457], ["Ge", 0.6316, 0.8742, 0.0454], ["Si", 0.8817, 0.6356, 0.0387], ["Si", 0.0225, 0.23, 0.9974], ["Ge", 0.2333, 0.0133, 0.0067], ["Si", 0.0276, 0.7354, 0.9897], ["Ge", 0.242, 0.5287, 0.0023], ["Si", 0.5279, 0.2318, 0.991], ["Ge", 0.7426, 0.0235, 0.0011], ["Si", 0.5174, 0.7381, 0.0025], ["Ge", 0.7293, 0.5272, 0.9949], ["Al", 0.8233, 0.4199, 0.6838], ["O", 0.6429, 0.5008, 0.7841], ["Al", 0.5073, 0.0774, 0.5486], ["Al", 0.335, 0.9822, 0.7819], ["O", 0.4999, 0.2865, 0.9439], ["Al", 0.0429, 0.6333, 0.7989], ["O", 0.8515, 0.7422, 0.6176], ["O", 0.0337, 0.2456, 0.7625], ["O", 0.7162, 0.3485, 0.7164], ["Al", 0.7314, 0.6738, 0.6552], ["O", 0.6071, 0.6385, 0.9771], ["Al", 0.409, 0.2485, 0.7967], ["Al", 0.6899, 0.1818, 0.7288], ["O", 0.9899, 0.7859, 0.9426], ["Al", 0.5295, 0.3426, 0.892], ["O", 0.8455, 0.14, 0.707], ["O", 0.7786, 0.7901, 0.7002], ["O", 0.1849, 0.146, 0.8966], ["O", 0.2432, 0.2372, 0.8091], ["O", 0.0975, 0.6217, 0.6622], ["O", 0.646, 0.3641, 0.5523], ["O", 0.5409, 0.2492, 0.7548], ["O", 0.3886, 0.4392, 0.5679], ["Al", 0.5791, 0.0364, 0.6334], ["O", 0.5853, 0.1432, 0.6803], ["Al", 0.002, 0.8144, 0.8874], ["O", 0.0493, 0.3516, 0.5508], ["O", 0.4936, 0.924, 0.6678], ["Al", 0.3289, 0.4113, 0.7242], ["O", 0.9458, 0.987, 0.4852], ["Al", 0.6574, 0.4118, 0.608], ["O", 0.6366, 0.6194, 0.4621], ["Al", 0.3424, 0.8957, 0.688], ["O", 0.2349, 0.5574, 0.7258], ["O", 0.273, 0.6277, 0.8134], ["Al", 0.4511, 0.8131, 0.9097], ["Al", 0.5202, 0.0376, 0.8553], ["O", 0.5825, 0.6986, 0.6785], ["Al", 0.3532, 0.5438, 0.9041], ["O", 0.9573, 0.5095, 0.594], ["Al", 0.2462, 0.9975, 0.9042], ["O", 0.2355, 0.2718, 0.5944], ["O", 0.7346, 0.6133, 0.8582], ["Al", 0.1076, 0.487, 0.697], ["O", 0.2742, 0.4377, 0.8693], ["Al", 0.6452, 0.6002, 0.9104], ["Al", 0.371, 0.8537, 0.5901], ["O", 0.0959, 0.4773, 0.7969], ["Al", 0.7097, 0.7823, 0.8501], ["Al", 0.4863, 0.3695, 0.5314], ["Al", 0.095, 0.8991, 0.7504], ["O", 0.7609, 0.8162, 0.7941], ["Al", 0.3277, 0.5758, 0.5824], ["O", 0.8073, 0.9915, 0.9508], ["O", 0.2135, 0.3744, 0.6808], ["O", 0.3761, 0.0136, 0.727], ["Al", 0.2321, 0.76, 0.8488], ["O", 0.7514, 0.5062, 0.9389], ["O", 0.9367, 0.9068, 0.743], ["O", 0.5115, 0.5074, 0.8965], ["O", 0.7342, 0.1271, 0.7906], ["O", 0.3193, 0.8353, 0.8016], ["O", 0.8651, 0.9593, 0.5607], ["O", 0.1218, 0.1186, 0.4515], ["Al", 0.5086, 0.5473, 0.6583], ["Al", 0.1892, 0.2313, 0.6485], ["Al", 0.0211, 0.209, 0.8984], ["O", 0.5211, 0.0339, 0.4956], ["Al", 0.5865, 0.4084, 0.7457], ["Al", 0.9174, 0.0993, 0.5304], ["O", 0.3148, 0.4918, 0.9543], ["O", 0.0229, 0.2582, 0.6421], ["O", 0.6623, 0.1007, 0.8749], ["O", 0.9805, 0.2644, 0.9488], ["Al", 0.8434, 0.9039, 0.6142], ["O", 0.2688, 0.9063, 0.5495], ["O", 0.2166, 0.7109, 0.4824], ["O", 0.8702, 0.2118, 0.5692], ["O", 0.1228, 0.125, 0.9912], ["Al", 0.9549, 0.6221, 0.6334], ["O", 0.2536, 0.9488, 0.956], ["Al", 0.9437, 0.332, 0.5992], ["O", 0.0634, 0.7014, 0.8505], ["O", 0.888, 0.1408, 0.8742], ["O", 0.3585, 0.1907, 0.6527], ["O", 0.5175, 0.3776, 0.6319], ["O", 0.4065, 0.9615, 0.8876], ["Al", 0.1656, 0.2465, 0.5441], ["Al", 0.9193, 0.855, 0.5189], ["Al", 0.7948, 0.02, 0.8968], ["O", 0.4455, 0.2241, 0.5541], ["O", 0.879, 0.3693, 0.461], ["O", 0.6807, 0.9729, 0.7306], ["O", 0.9116, 0.6286, 0.7691], ["O", 0.815, 0.7657, 0.4927], ["O", 0.176, 0.6024, 0.5631], ["Al", 0.9837, 0.2322, 0.7042], ["O", 0.4497, 0.8111, 0.9651], ["O", 0.1748, 0.0197, 0.7766], ["Al", 0.4339, 0.1575, 0.7035], ["Al", 0.0923, 0.0003, 0.6651], ["O", 0.7971, 0.3604, 0.6301], ["Al", 0.836, 0.9736, 0.7016], ["O", 0.6633, 0.3423, 0.8595], ["Al", 0.2545, 0.4724, 0.8143], ["O", 0.3211, 0.2395, 0.7356], ["Al", 0.8488, 0.7613, 0.752], ["O", 0.6448, 0.5647, 0.6225], ["O", 0.3452, 0.7512, 0.7148], ["O", 0.2937, 0.8142, 0.6383], ["Al", 0.7301, 0.4708, 0.8288], ["Al", 0.698, 0.9671, 0.7887], ["O", 0.4771, 0.4425, 0.4834], ["Al", 0.2447, 0.2719, 0.8653], ["O", 0.0726, 0.3087, 0.8588], ["O", 0.1201, 0.1362, 0.6977], ["O", 0.0069, 0.5479, 0.4949], ["O", 0.1525, 0.8915, 0.8751], ["O", 0.0793, 0.1071, 0.5405], ["O", 0.8456, 0.5737, 0.6732], ["O", 0.1303, 0.6332, 0.9817], ["O", 0.5988, 0.7574, 0.8952], ["O", 0.9718, 0.3999, 0.7043], ["O", 0.3565, 0.5808, 0.6396], ["Al", 0.2121, 0.7506, 0.5359], ["Al", 0.1785, 0.176, 0.7593], ["O", 0.6217, 0.121, 0.9835], ["O", 0.4237, 0.259, 0.8588], ["Al", 0.394, 0.2958, 0.6062], ["O", 0.8466, 0.8741, 0.873], ["O", 0.6029, 0.9149, 0.8311], ["O", 0.2511, 0.2671, 0.497], ["O", 0.375, 0.8766, 0.4561], ["O", 0.3746, 0.7146, 0.5613], ["O", 0.3732, 0.4143, 0.7818], ["O", 0.1593, 0.0329, 0.6173], ["O", 0.7767, 0.178, 0.4973], ["O", 0.0597, 0.8301, 0.5465], ["O", 0.9407, 0.9595, 0.6557], ["Al", 0.0062, 0.3441, 0.8084], ["Al", 0.6213, 0.8546, 0.6917], ["Al", 0.7221, 0.2226, 0.5507], ["O", 0.168, 0.8998, 0.6989], ["Al", 0.2793, 0.7058, 0.764], ["Al", 0.2587, 0.6773, 0.671], ["O", 0.3372, 0.7058, 0.8905], ["O", 0.8497, 0.3559, 0.8183], ["O", 0.4746, 0.9739, 0.5901], ["O", 0.6399, 0.1161, 0.5809], ["Al", 0.7608, 0.2165, 0.8416], ["O", 0.4768, 0.4685, 0.7082], ["Al", 0.052, 0.5099, 0.5466], ["O", 0.1209, 0.749, 0.7665], ["O", 0.7104, 0.9406, 0.6444], ["O", 0.4357, 0.0814, 0.8076], ["Al", 0.1347, 0.9744, 0.5658]]}, "structure_after_r2scan": {"lattice_angstrom": [[10.99, 0.0, 0.0], [0.0, 10.99, 0.0], [0.0, 0.0, 30.829]], "sites_fractional": [["Si", 0.0167, 0.0192, 0.4387], ["Si", 0.222, 0.2251, 0.4481], ["Si", 0.9689, 0.481, 0.449], ["Si", 0.2785, 0.7679, 0.4422], ["Si", 0.474, 0.9808, 0.4493], ["Si", 0.7856, 0.2548, 0.4483], ["Si", 0.531, 0.5172, 0.445], ["Si", 0.7361, 0.7186, 0.4493], ["Ge", 0.1226, 0.3783, 0.4062], ["Si", 0.375, 0.1272, 0.4052], ["Ge", 0.1246, 0.8656, 0.401], ["Si", 0.3882, 0.6256, 0.4015], ["Ge", 0.6304, 0.3628, 0.4051], ["Si", 0.8799, 0.1278, 0.3974], ["Ge", 0.6262, 0.8723, 0.4081], ["Si", 0.8726, 0.6206, 0.4022], ["Si", 0.0041, 0.2559, 0.3558], ["Ge", 0.2508, 0.0026, 0.3569], ["Si", 0.9959, 0.7449, 0.3567], ["Ge", 0.2526, 0.502, 0.3584], ["Si", 0.4985, 0.2472, 0.3582], ["Ge", 0.7472, 0.9976, 0.3576], ["Si", 0.5048, 0.753, 0.3568], ["Ge", 0.7498, 0.4956, 0.3564], ["Si", 0.1236, 0.1264, 0.3119], ["Si", 0.3764, 0.3736, 0.3119], ["Si", 0.1236, 0.6264, 0.3119], ["Si", 0.3764, 0.8736, 0.3119], ["Si", 0.6236, 0.1264, 0.3119], ["Si", 0.8764, 0.3736, 0.3119], ["Si", 0.6236, 0.6264, 0.3119], ["Si", 0.8764, 0.8736, 0.3119], ["Si", 0.9986, 0.0014, 0.2683], ["Si", 0.2514, 0.2486, 0.2683], ["Si", 0.9986, 0.5014, 0.2683], ["Si", 0.2514, 0.7486, 0.2683], ["Si", 0.4986, 0.0014, 0.2683], ["Si", 0.7514, 0.2486, 0.2683], ["Si", 0.4986, 0.5014, 0.2683], ["Si", 0.7514, 0.7486, 0.2683], ["Ge", 0.1236, 0.3736, 0.2238], ["Si", 0.3764, 0.1264, 0.2238], ["Ge", 0.1236, 0.8736, 0.2238], ["Si", 0.3764, 0.6264, 0.2238], ["Ge", 0.6236, 0.3736, 0.2238], ["Si", 0.8764, 0.1264, 0.2238], ["Ge", 0.6236, 0.8736, 0.2238], ["Si", 0.8764, 0.6264, 0.2238], ["Si", 0.9986, 0.2486, 0.1782], ["Ge", 0.2514, 0.0014, 0.1782], ["Si", 0.9986, 0.7486, 0.1782], ["Ge", 0.2514, 0.5014, 0.1782], ["Si", 0.4986, 0.2486, 0.1782], ["Ge", 0.7514, 0.0014, 0.1782], ["Si", 0.4986, 0.7486, 0.1782], ["Ge", 0.7514, 0.5014, 0.1782], ["Si", 0.1236, 0.1264, 0.1337], ["Si", 0.3764, 0.3736, 0.1337], ["Si", 0.1236, 0.6264, 0.1337], ["Si", 0.3764, 0.8736, 0.1337], ["Si", 0.6236, 0.1264, 0.1337], ["Si", 0.8764, 0.3736, 0.1337], ["Si", 0.6236, 0.6264, 0.1337], ["Si", 0.8764, 0.8736, 0.1337], ["Si", 0.9955, 0.0007, 0.0904], ["Si", 0.2508, 0.2517, 0.0884], ["Si", 0.9945, 0.503, 0.0875], ["Si", 0.2472, 0.7525, 0.0912], ["Si", 0.4987, 0.002, 0.089], ["Si", 0.7476, 0.2551, 0.0892], ["Si", 0.4992, 0.4984, 0.0899], ["Si", 0.7541, 0.7485, 0.0889], ["Ge", 0.1182, 0.3735, 0.0429], ["Si", 0.3811, 0.1319, 0.043], ["Ge", 0.1109, 0.8655, 0.0457], ["Si", 0.3769, 0.6306, 0.0495], ["Ge", 0.6171, 0.3728, 0.0409], ["Si", 0.8768, 0.133, 0.0471], ["Ge", 0.6254, 0.8717, 0.0454], ["Si", 0.8758, 0.6322, 0.0393], ["Si", 0.0168, 0.224, 0.9993], ["Ge", 0.2301, 0.0111, 0.0079], ["Si", 0.0208, 0.7299, 0.9922], ["Ge", 0.2364, 0.5252, 0.0046], ["Si", 0.5219, 0.2267, 0.9936], ["Ge", 0.7388, 0.0208, 0.0034], ["Si", 0.5101, 0.7338, 0.0034], ["Ge", 0.7237, 0.5234, 0.9955], ["Al", 0.8074, 0.4151, 0.6842], ["O", 0.6194, 0.4844, 0.7876], ["Al", 0.4976, 0.0724, 0.5498], ["Al", 0.3196, 0.976, 0.7835], ["O", 0.4871, 0.2771, 0.9463], ["Al", 0.0259, 0.6271, 0.7996], ["O", 0.836, 0.7392, 0.618], ["O", 0.014, 0.2387, 0.7637], ["O", 0.6999, 0.3436, 0.7171], ["Al", 0.7168, 0.6686, 0.6557], ["O", 0.6003, 0.635, 0.9777], ["Al", 0.3869, 0.245, 0.799], ["Al", 0.6748, 0.1745, 0.7293], ["O", 0.979, 0.7778, 0.9449], ["Al", 0.5106, 0.3346, 0.8945], ["O", 0.8291, 0.1337, 0.7073], ["O", 0.7642, 0.784, 0.7006], ["O", 0.1656, 0.1377, 0.8971], ["O", 0.2211, 0.2367, 0.8109], ["O", 0.0823, 0.6168, 0.6626], ["O", 0.6317, 0.3578, 0.5529], ["O", 0.5212, 0.2408, 0.7546], ["O", 0.3775, 0.4353, 0.5691], ["Al", 0.5669, 0.0317, 0.635], ["O", 0.5707, 0.1363, 0.6818], ["Al", 0.9846, 0.8048, 0.8896], ["O", 0.0399, 0.3497, 0.5518], ["O", 0.4807, 0.9155, 0.6686], ["Al", 0.3105, 0.4065, 0.7257], ["O", 0.9412, 0.9864, 0.4855], ["Al", 0.6436, 0.408, 0.6078], ["O", 0.6323, 0.6166, 0.4635], ["Al", 0.3292, 0.8902, 0.6895], ["O", 0.2165, 0.5532, 0.7269], ["O", 0.2483, 0.6215, 0.8142], ["Al", 0.434, 0.8038, 0.9107], ["Al", 0.5039, 0.0221, 0.8552], ["O", 0.5693, 0.6897, 0.681], ["Al", 0.336, 0.5364, 0.9054], ["O", 0.9439, 0.5067, 0.5938], ["Al", 0.23, 0.9906, 0.9052], ["O", 0.224, 0.2689, 0.596], ["O", 0.7169, 0.603, 0.859], ["Al", 0.09, 0.4822, 0.6977], ["O", 0.2502, 0.4343, 0.8712], ["Al", 0.6289, 0.5933, 0.9125], ["Al", 0.36, 0.8496, 0.5923], ["O", 0.0748, 0.4696, 0.7986], ["Al", 0.6939, 0.7711, 0.8505], ["Al", 0.4706, 0.3636, 0.5316], ["Al", 0.0792, 0.8958, 0.7512], ["O", 0.7516, 0.8106, 0.7955], ["Al", 0.3154, 0.5717, 0.5836], ["O", 0.7986, 0.9829, 0.9525], ["O", 0.1963, 0.3686, 0.683], ["O", 0.3649, 0.0065, 0.7289], ["Al", 0.2132, 0.753, 0.8503], ["O", 0.7389, 0.4999, 0.9392], ["O", 0.9216, 0.9034, 0.7426], ["O", 0.4948, 0.4998, 0.8982], ["O", 0.715, 0.12, 0.7914], ["O", 0.3021, 0.8291, 0.8033], ["O", 0.8552, 0.9577, 0.5606], ["O", 0.1199, 0.1163, 0.4544], ["Al", 0.4939, 0.539, 0.6595], ["Al", 0.1749, 0.2261, 0.6494], ["Al", 0.0019, 0.1997, 0.9002], ["O", 0.516, 0.0335, 0.4966], ["Al", 0.5689, 0.3993, 0.7464], ["Al", 0.909, 0.0984, 0.5302], ["O", 0.3045, 0.4839, 0.956], ["O", 0.0092, 0.2551, 0.6428], ["O", 0.6445, 0.0841, 0.8757], ["O", 0.9679, 0.2556, 0.9511], ["Al", 0.8305, 0.9014, 0.6137], ["O", 0.2585, 0.9038, 0.5521], ["O", 0.2138, 0.7103, 0.484], ["O", 0.8592, 0.2095, 0.5693], ["O", 0.122, 0.1247, 0.992], ["Al", 0.9404, 0.6193, 0.6332], ["O", 0.2475, 0.9465, 0.9569], ["Al", 0.9317, 0.3289, 0.5994], ["O", 0.0439, 0.695, 0.8515], ["O", 0.8688, 0.1311, 0.876], ["O", 0.3448, 0.1885, 0.6553], ["O", 0.5058, 0.373, 0.6334], ["O", 0.3895, 0.9502, 0.8876], ["Al", 0.1573, 0.246, 0.5447], ["Al", 0.9115, 0.8543, 0.5185], ["Al", 0.7778, 0.0087, 0.8989], ["O", 0.4339, 0.2184, 0.5562], ["O", 0.8752, 0.3678, 0.4622], ["O", 0.6657, 0.9648, 0.7316], ["O", 0.8972, 0.6228, 0.7682], ["O", 0.8075, 0.7642, 0.4931], ["O", 0.1644, 0.6004, 0.5643], ["Al", 0.9676, 0.2269, 0.7047], ["O", 0.4389, 0.8032, 0.9659], ["O", 0.16, 0.0151, 0.7777], ["Al", 0.4202, 0.1541, 0.7064], ["Al", 0.0788, 0.9961, 0.6661], ["O", 0.7832, 0.3571, 0.6303], ["Al", 0.8195, 0.9671, 0.7007], ["O", 0.6451, 0.3289, 0.8625], ["Al", 0.2328, 0.4655, 0.8159], ["O", 0.3025, 0.2326, 0.7382], ["Al", 0.8366, 0.7575, 0.7521], ["O", 0.6293, 0.5604, 0.6233], ["O", 0.3293, 0.7457, 0.7166], ["O", 0.28, 0.8092, 0.64], ["Al", 0.7098, 0.458, 0.8315], ["Al", 0.6831, 0.9586, 0.7892], ["O", 0.4708, 0.442, 0.4846], ["Al", 0.2227, 0.2679, 0.8674], ["O", 0.0503, 0.3016, 0.8609], ["O", 0.1036, 0.1317, 0.6989], ["O", 0.0023, 0.5459, 0.4947], ["O", 0.1351, 0.8829, 0.8775], ["O", 0.0701, 0.1068, 0.5422], ["O", 0.8315, 0.5686, 0.6729], ["O", 0.1259, 0.6302, 0.9837], ["O", 0.582, 0.7494, 0.8953], ["O", 0.9549, 0.3942, 0.7053], ["O", 0.342, 0.5749, 0.6411], ["Al", 0.2033, 0.7488, 0.5372], ["Al", 0.1598, 0.1714, 0.7609], ["O", 0.6218, 0.1217, 0.9853], ["O", 0.4009, 0.2599, 0.8606], ["Al", 0.3823, 0.2905, 0.6079], ["O", 0.8285, 0.8622, 0.8755], ["O", 0.5825, 0.9019, 0.829], ["O", 0.2465, 0.2674, 0.4984], ["O", 0.3706, 0.8765, 0.4589], ["O", 0.3642, 0.7111, 0.5638], ["O", 0.3523, 0.41, 0.7833], ["O", 0.149, 0.032, 0.6191], ["O", 0.7695, 0.1774, 0.497], ["O", 0.0502, 0.8289, 0.5475], ["O", 0.9283, 0.954, 0.6556], ["Al", 0.986, 0.336, 0.81], ["Al", 0.6065, 0.8469, 0.6934], ["Al", 0.7111, 0.2181, 0.5505], ["O", 0.1544, 0.8969, 0.7003], ["Al", 0.2609, 0.7009, 0.7653], ["Al", 0.2443, 0.6713, 0.6725], ["O", 0.3195, 0.6974, 0.8915], ["O", 0.8294, 0.345, 0.8201], ["O", 0.4639, 0.97, 0.5917], ["O", 0.6305, 0.1111, 0.5818], ["Al", 0.7423, 0.2052, 0.8434], ["O", 0.4594, 0.4614, 0.7096], ["Al", 0.041, 0.5078, 0.5469], ["O", 0.103, 0.746, 0.7676], ["O", 0.6998, 0.9385, 0.6459], ["O", 0.4155, 0.0782, 0.8103], ["Al", 0.1246, 0.9736, 0.5672]]}, "definitions": "The barrier for holes is the channel's valence edge less the insulator's, and that for electrons is the insulator's conduction edge less the channel's. By our own rule, the glass's valence edge passes over one filled level for every 20 anions, which in oxides usually puts it 0.2 to 0.7 eV under the highest, and with nitrogen can put it further. Its conduction edge passes over up to as many empty levels that are spread over fewer than ten atoms.", "notes_on_the_results": {"why_null": "On silicon, melts by this potential put the conduction edges of Al₂O₃, AlN and ZrO₂ 0.9 to 1.7 eV below those from internal photoemission. Si₃Ge wasn't compared, but its faces are mostly silicon, so its barriers are left null too where the cations are mostly Al or mostly Zr."}, "run_times": ["r²SCAN and HSE06 on the channel's crystal in our DFT code (8 atoms): 120 s on 16 vCPUs (Intel Xeon).", "melt, quench and vibrations of the glass with PET-MAD, 6 runs (125 atoms): 1,840 to 2,189 s each on 4 vCPUs (Intel Xeon).", "r²SCAN relaxation of the glass in our DFT code, 6 runs (125 atoms): 111 to 282 s each on 16 vCPUs (AMD EPYC, Intel Xeon).", "levels of the glass in our DFT code, once with HSE06 and twice with dielectric-dependent PBE0, 6 runs (125 atoms): 141 to 354 s each on 16 vCPUs (AMD EPYC, Intel Xeon).", "melt and quench of the insulator on the channel with PET-MAD, 10 runs (244 atoms): 630 to 5,012 s each on 16 vCPUs (AMD EPYC, Intel Xeon).", "r²SCAN relaxation of the stack in our DFT code, 10 runs (244 atoms): 83 to 312 s each on 16 vCPUs (AMD EPYC, Intel Xeon)."]}